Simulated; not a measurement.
{"formula": "Sc3Zn2Al3", "space_group": "Cmcm", "property": "magnetic ground state among collinear orders", "method": {"name": "r²SCAN", "program": "dft", "known_error": "On metals with no moment on V to Ni or in an f shell in our tests, it told rightly whether a magnet has a net moment or is an antiferromagnet in 4 of 7, gave moments to 7 of 18 that have no magnetic order, and made weak magnets' moments several times too large. Its competing phases and elements may have used any of our builds. Put on one zero, their energies agreed within 0.13 meV per atom in nine of ten, but about one magnetic run in fifty ended in another state."}, "notes": ["The moments are spins alone, and a site's is that within a sphere whose radius is about 0.4 of its atom's shortest bond.", "A label such as Sc1 counts that element's sites, in the structure's order.", "The polarisation is averaged over about 0.1 eV."], "caution": "Some of these results are doubtful; see the notes after them.", "values": {"magnetic_order": "ferromagnetic", "kind_of_order_is_decided_in_this_method": false, "net_moment_μB_per_formula_unit": 0.77, "magnetisation_T": 0.06, "site_moments_μB": {"Sc1": 0.17, "Sc2": 0.11}, "spin_polarisation_at_fermi_level_percent": 27, "list_of_orders": [{"order": "parallel spins", "energy_meV_per_magnetic_atom": 0}, {"order": "no moments", "energy_meV_per_magnetic_atom": 6.2}]}, "structure": {"cell": {"a": 4.227, "b": 10.1, "c": 13.974}, "sites": [["Sc", "4c", 0, 0.1527, 0.25], ["Sc", "8f", 0, 0.418, 0.1113], ["Zn", "8f", 0, 0.2889, 0.6053], ["Al", "4c", 0, 0.8638, 0.25], ["Al", "8f", 0, 0.1163, 0.0412]], "relaxed_in": "r²SCAN", "starting_structure": "a calculated one from the Alexandria database"}, "ground_state": {"method": "r²SCAN", "program": "dft", "energy_above_hull_meV_per_atom": 47}, "notes_on_the_results": {"notes": ["By their coarse meshes of k-points, the list's energies can be several meV off.", "The magnetic order is undecided, since a rougher run with opposed spins, which are slight within the atomic spheres, ended near or below parallel spins and wasn't followed up. The values are for the lowest of the other states. DFT often gives a metal weak moments that the real one lacks, so this one's may not be real.", "No state is clearly lower than this one, of those found from eight collinear starts. The list's distances and energies, per Sc, are from rougher runs with fewer k-points, on the structure relaxed from parallel spins. With the two compared states relaxed and with the full k-points, the best other state lies 6.1 meV per Sc higher. One rougher run, whose opposed spins are slight within the atomic spheres, ended 2.4 meV per Sc above parallel spins, and isn't counted among the other states. So parallel spins may lead by less or not at all."]}}